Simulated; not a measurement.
{"step": "a step that breaks Si2–F237 and Si4–O238 and forms Si2–O238 and Si9–F237, which the search gave in place of Si–F + H₂O → Si–OH + HF", "site": "a dangling bond on Si, backed by three Si (a model of the Pb1 centre)", "place": "1.0 Å into the Si from interface 2, Si(001) under Si₄O₅N₂", "stack": "Si₄O₅N₂ on Si(001)", "model": "The clean cell has 236 atoms and is 11.5 × 11.5 Å in the plane. It repeats 18 Å of Si and 11 Å of amorphous Si₄O₅N₂, with no vacuum. In the plane the Si has r²SCAN's lattice constant (a = 5.444 Å). The film is one small, fully bonded network of about 2.4 g/cm³, which stands in for the glass. The channel's atoms with one, two and three bonds to O or N number 4, 4 and 1 at interface 1, and 4, 5 and 3 at interface 2. The cell is one of 48 networks that were annealed by switching bonds under a model of springs, with six H atoms on chosen sorts of site. The learned potential PET-MAD relaxed the lowest, and r²SCAN chose among eight for a low energy, a clean gap, a small field in the channel and a usual density. The cell was aged until 47 anneals and pushes with PET-MAD proposed nothing that r²SCAN put 0.01 eV lower. r²SCAN then relaxed its atoms and its period. A real interface has many local structures, and this is only one.", "method": "Plane-wave PAW DFT in our DFT code, with waves that fade out about a cutoff of 510 eV and end at 561, the one k-point (¼, ¼, ¼) and 0.01 eV of Gaussian smearing. A model of springs sketched routes for this step, with its possible partners and the sides from which they meet. PET-MAD and another learned potential followed those, and proposed 7 routes. The meta-GGA r²SCAN took a single point at each one's top, and relaxed the ends of each, with all atoms free in a fixed lattice. It ran a climbing-image nudged elastic band of five inner images on 2 of them, and the one with about the lowest top is given, with a preference for the named bonds and for low ends. That path dipped under an end, so it was run again from the dip. The screened hybrid HSE06 then relaxed that route's ends and band again. The values in the double range-separated hybrid HISS are single points on HSE06's structures. The values in r²SCAN+rVV10 and the GGA RPBE are single points on r²SCAN's structures. The periodic images of each stage's fitted dipole are removed by this study's own model of layered dielectrics. Every functional's start, top and end were solved with a search for lower electronic states. This is one step at one site of one model, and another mechanism can be lower. The energies have no vibrations, tunnelling or temperature.", "known_errors": "Against 10 measured activation energies of H₂'s reaction with dangling bonds and of the H's loss, with zero-point terms, HSE06 was 0.35 eV off on average (16% of their size). That missed our marks, but beat predicting no change between like cases. The others' mean misses were: HISS 0.36 eV (17%), r²SCAN 0.39 eV (18%). At the Si and Ge of a channel, its barriers counted from H₂ in the gas were on average 0.33 eV too low (21%), and its energies to free an H atom 0.48 eV too high (18%). Some of the measured barriers count from H₂ dissolved in the oxide, which could move that first error by 0.1 eV (6%) either way. Those are all in Si, SiGe, SiC or SiO₂, and no other material's, passivant's or step's energy was checked. In 162 cases drawn at random, a wider search from another seed found a top over 0.1 eV lower in r²SCAN for 11, by up to 1.05 eV (65% of its barrier). In 124 cases, VASP's r²SCAN barrier on the same structures differed by 0.01 eV on average (0.9%). A site alone was relaxed once from the clean stack's structure, with no search for lower forms. ", "notes": ["The path was begun for the named step, so a more direct one between these ends can be much lower.", "In HSE06 and r²SCAN the step between the relaxed ends differs from its name, as Si4–O238 also breaks, O238–H240 is bonded at both ends, Si9–F237 also forms and F237–H240 is parted at both ends."], "conventions": "The reaction energy is the end's less the start's. Each is this route's own local minimum, with the reactants or the products side by side, and their lowest form can lie well under it. Atoms keep their numbers in the clean stack, but for added ones and the site's own H, which follow those, and z runs across the layers. Each near atom is given in one periodic image, so a bond may cross the cell's edge. An IAO charge is an atom's charge in our DFT code's intrinsic atomic orbitals.", "bonds_in_HSE06": {"broken": ["Si2–F237", "Si4–O238"], "formed": ["Si2–O238", "Si9–F237"]}, "barrier_eV": {"HSE06": 2.42, "HISS": 2.55, "r²SCAN": 2.46, "r²SCAN+rVV10": 2.46, "RPBE": 2.35}, "reverse_barrier_eV": {"HSE06": 1.57, "HISS": 1.59, "r²SCAN": 1.64, "r²SCAN+rVV10": 1.66, "RPBE": 1.52}, "reaction_energy_eV": {"HSE06": 0.85, "HISS": 0.96, "r²SCAN": 0.82, "r²SCAN+rVV10": 0.8, "RPBE": 0.83}, "eV over the neutral passivated site alone and H₂O in the gas": {"start": {"HSE06": -0.11, "HISS": -0.2, "r²SCAN": -0.31, "r²SCAN+rVV10": -0.54, "RPBE": 0.46}, "top": {"HSE06": 2.31, "HISS": 2.35, "r²SCAN": 2.15, "r²SCAN+rVV10": 1.92, "RPBE": 2.81}, "end": {"HSE06": 0.74, "HISS": 0.76, "r²SCAN": 0.51, "r²SCAN+rVV10": 0.26, "RPBE": 1.29}}, "agreement_of_the_functionals": {"spread_of_the_barrier": "0.20 eV, or 8% of HSE06's barrier", "all_give_the_reaction_energy_one_sign": true}, "paths": {"HSE06": {"distance_along_it_angstrom": [0.0, 1.59, 3.37, 4.95, 6.51, 8.38, 9.87], "uncorrected_energy_eV": [0.0, 0.08, 1.39, 2.38, 2.42, 1.17, 0.85], "lengths_angstrom": {"Si2–F237": [1.61, 1.62, 1.61, 1.65, 2.09, 3.56, 3.8], "Si2–O238": [4.33, 3.72, 3.13, 2.07, 1.78, 1.79, 1.76], "Si4–O238": [1.84, 1.84, 1.86, 2.73, 3.54, 3.56, 3.49], "Si9–F237": [4.93, 4.99, 4.25, 3.68, 3.16, 1.75, 1.71], "F237–H240": [3.47, 2.33, 1.77, 2.11, 1.71, 1.47, 1.6]}}, "r²SCAN": {"distance_along_it_angstrom": [0.0, 1.66, 3.47, 5.04, 6.51, 8.57, 10.03], "uncorrected_energy_eV": [0.0, 0.09, 1.49, 2.38, 2.46, 1.08, 0.82], "lengths_angstrom": {"Si2–F237": [1.62, 1.62, 1.62, 1.66, 2.09, 3.68, 3.83], "Si2–O238": [4.33, 3.69, 3.08, 2.03, 1.78, 1.8, 1.76], "Si4–O238": [1.85, 1.84, 1.87, 2.76, 3.51, 3.49, 3.46], "Si9–F237": [4.89, 4.97, 4.18, 3.61, 3.14, 1.73, 1.71], "F237–H240": [3.42, 2.27, 1.79, 2.1, 1.71, 1.5, 1.61]}}}, "rates": {"about": "Estimates as (kT/h) exp(−barrier/kT), with any zero-point term above, and with no entropy or tunnelling. They are for atoms that already lie as at that end, so the supply of a reactant isn't in them. A barrier under 0.15 eV has none, nor has a path with no top between its ends, or an end that is held or that lies over a dip. The isotope ratio is from the harmonic partition functions of the modes above. An error of 0.1 eV is a factor of 18 at 125 °C, and of 6 at 400 °C.", "forward at 125 °C": {"log10_per_second": {"HSE06": -17.7, "HISS": -19.4, "r²SCAN": -18.2, "r²SCAN+rVV10": -18.2, "RPBE": -16.8}, "spread_in_decades": 2.6}, "forward at 400 °C": {"log10_per_second": {"HSE06": -5.0, "HISS": -5.9, "r²SCAN": -5.3, "r²SCAN+rVV10": -5.3, "RPBE": -4.4}, "spread_in_decades": 1.5}, "reverse at 125 °C": {"log10_per_second": {"HSE06": -7.0, "HISS": -7.2, "r²SCAN": -7.8, "r²SCAN+rVV10": -8.1, "RPBE": -6.3}, "spread_in_decades": 1.8}, "reverse at 400 °C": {"log10_per_second": {"HSE06": 1.4, "HISS": 1.2, "r²SCAN": 0.9, "r²SCAN+rVV10": 0.7, "RPBE": 1.8}, "spread_in_decades": 1.1}}, "electrons_in_HSE06": {"gap of Si, eV": 1.13, "start": {"iao_charges": {"F237": -0.54, "O238": -0.64, "H239": 0.41, "H240": 0.42, "Si2": 0.52}}, "top": {"iao_charges": {"F237": -0.66, "O238": -0.64, "H239": 0.4, "H240": 0.42, "Si2": 0.49}}, "end": {"iao_charges": {"F237": -0.56, "O238": -0.65, "H239": 0.39, "H240": 0.42, "Si2": 0.36}}}, "ends_in_HSE06": {"start": [{"atom": "F237", "bonds_angstrom": {"Si2": 1.614}}, {"atom": "O238", "bonds_angstrom": {"H240": 0.962, "H239": 0.997, "Si4": 1.842}, "bond_angles_degrees": [111.2, 113.6, 116.7]}, {"atom": "H239", "bonds_angstrom": {"O238": 0.997}}, {"atom": "H240", "bonds_angstrom": {"O238": 0.962}}, {"atom": "Si2", "bonds_angstrom": {"F237": 1.614, "Si10": 2.306, "Si11": 2.332, "Si3": 2.342}, "bond_angles_degrees": [98.4, 104.5, 106.1, 110.0, 116.5, 119.3]}], "end": [{"atom": "F237", "bonds_angstrom": {"Si9": 1.711}}, {"atom": "O238", "bonds_angstrom": {"H240": 0.995, "H239": 1.019, "Si2": 1.758}, "bond_angles_degrees": [113.1, 120.4, 123.8]}, {"atom": "H239", "bonds_angstrom": {"O238": 1.019}}, {"atom": "H240", "bonds_angstrom": {"O238": 0.995}}, {"atom": "Si2", "bonds_angstrom": {"O238": 1.758, "Si10": 2.314, "Si3": 2.346, "Si11": 2.351}, "bond_angles_degrees": [96.5, 99.1, 104.5, 112.4, 120.1, 122.6]}]}, "near_atoms_in_HSE06_angstrom": {"start": {"H240": [-0.25, 2.38, -0.8], "O238": [0.62, 2.61, -0.46], "H239": [1.34, 2.12, -0.95], "F237": [0.7, -0.82, 0.14], "O214": [-1.23, -0.26, -1.67], "Si2": [1.22, -1.12, 1.64], "O233": [-1.78, -1.4, 0.66], "Si172": [-1.65, -1.66, -0.94], "O219": [-1.01, 2.63, 1.22], "O208": [1.23, -1.13, -2.3], "O195": [2.39, 1.17, -1.72], "Si164": [-1.21, 0.56, -3.04], "Si4": [0.72, 2.61, 1.38], "Si10": [0.69, 0.78, 2.82], "Si166": [1.64, 0.31, -2.89], "N133": [-0.58, -2.93, -1.39], "O230": [2.4, 2.52, 1.04], "N138": [0.32, 1.32, -3.25], "Si9": [-2.61, 2.7, 1.11], "Si8": [-3.22, -1.27, 1.49], "O232": [3.76, -0.29, -0.11], "Si159": [0.76, -2.66, -2.45], "Si3": [3.52, -1.18, 1.2], "Si16": [-3.21, 0.83, 2.51], "Si11": [0.67, -3.21, 2.53], "O226": [-2.9, 2.8, -0.51], "O229": [-2.31, 1.74, -2.91], "Si184": [3.9, 0.9, -1.17]}, "top, those over 0.1 Å from the start": {"H240": [0.0, 0.0, 0.0], "O238": [0.89, -0.4, 0.04], "H239": [1.54, 0.12, -0.5], "F237": [-0.74, -0.01, 1.54], "O214": [-1.26, -0.36, -1.62], "Si2": [1.14, -0.88, 1.74], "O233": [-1.83, -1.83, 0.54], "Si172": [-1.73, -1.83, -1.06], "O219": [-0.67, 2.7, 0.84], "O208": [1.15, -1.22, -2.42], "O195": [2.33, 0.94, -1.68], "Si4": [0.76, 2.73, 1.69], "Si10": [0.8, 0.91, 3.12], "Si166": [1.6, 0.23, -2.95], "N133": [-0.61, -3.04, -1.51], "O230": [2.18, 2.59, 0.84], "Si9": [-2.32, 2.68, 1.03], "Si8": [-3.17, -1.36, 1.43], "Si159": [0.72, -2.77, -2.56], "Si16": [-2.99, 0.8, 2.43], "Si11": [0.66, -3.06, 2.5]}, "end, those over 0.1 Å from the start": {"H240": [-0.28, 0.13, 0.17], "O238": [0.58, -0.37, 0.2], "H239": [0.88, -0.72, -0.71], "F237": [-1.62, 0.99, 0.12], "O214": [-1.24, -0.54, -1.89], "Si2": [1.19, -1.01, 1.73], "O233": [-1.78, -1.57, 0.58], "Si172": [-1.73, -1.83, -1.03], "O219": [-0.61, 3.0, 0.86], "O208": [1.28, -1.15, -2.05], "Si164": [-1.27, 0.5, -3.12], "Si4": [0.79, 2.78, 1.68], "Si10": [0.69, 0.86, 3.0], "N133": [-0.59, -3.05, -1.4], "O230": [2.22, 2.64, 0.86], "N138": [0.28, 1.21, -3.29], "Si9": [-2.19, 2.45, 0.81], "Si16": [-3.12, 0.84, 2.46], "O226": [-2.88, 2.99, -0.58]}}, "other_routes_in_r²SCAN": ["Its top lies 0.05 eV under the given one's, and in it Si4–O238 also breaks, Si2–F237 doesn't change as named, O208–H240 also forms and F237–H240 doesn't change as named."], "run_times": ["r²SCAN relaxation in our DFT code (236 atoms): 60 s on 16 vCPUs (AMD EPYC).", "r²SCAN single point with a search for lower states in our DFT code, 2 runs (236 atoms): 93 to 152 s each on 16 vCPUs (AMD EPYC).", "sketches of the reaction's routes from a model of springs: 4 s on 2 vCPUs (AMD EPYC).", "searches for saddles and their ends with a learned potential, and not DFT (239 atoms): 127 s on one shared H100.", "r²SCAN single point in our DFT code, 7 runs (239 atoms): 30 to 87 s each on 16 vCPUs (AMD EPYC, Intel Xeon).", "r²SCAN relaxation of a reaction's end in our DFT code, 13 runs (236 to 239 atoms): 62 to 270 s each on 16 vCPUs (AMD EPYC, Intel Xeon, Intel Xeon 6975P-C).", "search of the reaction's routes with the learned potential PET-MAD (239 atoms): 1,315 s on 16 vCPUs (AMD EPYC).", "r²SCAN relaxation of a reaction's end in our DFT code, 4 runs (239 atoms): 10 to 18 s each on one H100.", "r²SCAN elastic band in our DFT code, 2 runs (239 atoms): 47 to 112 s each on one H100.", "r²SCAN elastic band in our DFT code (239 atoms): 1,005 s on 16 vCPUs (AMD EPYC 9755).", "r²SCAN single point with a search for lower states in our DFT code, 3 runs (239 atoms): 11 to 15 s each on one H100.", "HSE06 relaxation in our DFT code (236 atoms): 245 s on 16 vCPUs (AMD EPYC).", "HSE06 single point with a search for lower states in our DFT code, 2 runs (236 atoms): 27 to 29 s each on one H200.", "HSE06 relaxation of a reaction's end in our DFT code, 2 runs (239 atoms): 14 to 15 s each on one H100.", "HSE06 elastic band in our DFT code (239 atoms): 106 s on one H100.", "HSE06 single point with a search for lower states in our DFT code, 3 runs (239 atoms): 32 to 33 s each on one H100.", "HSE06 relaxation of a reaction's end in our DFT code (236 atoms): 13 s on one H200.", "HISS single point with a search for lower states in our DFT code, 3 runs (239 atoms): 46 to 83 s each on one H100.", "HISS single point with a search for lower states in our DFT code, 2 runs (236 atoms): 42 to 48 s each on one H200.", "RPBE single point with a search for lower states in our DFT code, 3 runs (239 atoms): 10 to 20 s each on one H100.", "RPBE single point with a search for lower states in our DFT code, 2 runs (236 atoms): 75 to 190 s each on 16 vCPUs (AMD EPYC, Intel Xeon).", "r²SCAN+rVV10 single point with a search for lower states in our DFT code, 3 runs (239 atoms): 11 to 19 s each on one H100.", "r²SCAN+rVV10 single point with a search for lower states in our DFT code, 2 runs (236 atoms): 127 to 316 s each on 16 vCPUs (Intel Xeon)."]}